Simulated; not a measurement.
{"title": "an adsorbed PtF₄ taking F from the terrace, and leaving as PtF₅, on Pt(111) with 4 F on the cell's terrace", "sort": "a metal adatom's uptake of a ligand, and its desorption", "process": "chemical etching, by neutral molecules or atoms in a vacuum, with no ions, light or solvent", "equation": "*PtF₄ + *F → PtF₅(g)", "notation": "A star marks an atom or group that is bound to the metal, and (g) one molecule in the gas. The adatom is written with every ligand that touches it, whether or not that also touches the terrace.", "surface": "Pt(111), with one Pt adatom as *PtF₄, and 4 further F on the terrace in each cell (3.7 per nm²). A learned potential relaxed 240 arrangements, and DFT 3 of the lowest that have just those ligands on the adatom, a further F near it and a whole terrace. The lowest that kept those ligands and the terrace in DFT is used, and another form may be lower.", "series": [{"series": "A metal's adatom takes a ligand from the terrace and desorbs (the element that it takes: F; the atoms of that element that it already has: 4; its other ligands, which are O atoms: 0; the atoms of that element on the cell's terrace: 4)", "what_changes": "the metal and its face", "here": "Pt on Pt(111)"}, {"series": "A metal's adatom takes a ligand from the terrace and desorbs (the metal and its face: Pt on Pt(111); the element that it takes: F; its other ligands, which are O atoms: 0; the atoms of that element on the cell's terrace: 4)", "what_changes": "the atoms of that element that it already has", "here": 4}, {"series": "A metal's adatom takes a ligand from the terrace and desorbs (the metal and its face: Pt on Pt(111); the element that it takes: F; the atoms of that element that it already has: 4; its other ligands, which are O atoms: 0)", "what_changes": "the atoms of that element on the cell's terrace", "here": 4}], "method": {"slab": "The slab was cut from the bulk crystal, with 4 atomic layers. The lowest 2 are held at the bulk's places. For this record DFT relaxed all but the 32 held atoms of the slab's 73 (Pt₆₅F₈), in a periodic cell of 11.10 by 11.10 Å at 120° (1.07 nm²) that is 22.5 Å high.", "dft": "Plane-wave PAW DFT, with a cutoff of 570 eV (around which the plane waves fade out), a 3×3 mesh of k-points centred on Γ, Gaussian smearing of 0.2 eV and a dipole correction. Each gas is one molecule in a box, at the same cutoff. Structures were converged on r²SCAN+rVV10's own forces, to 0.03 eV/Å unless a doubt says otherwise, by our optimiser, in which a learned potential only chooses the next point. Each energy is then a single point with a search for lower electronic states, magnetic ones included. The values in rev-vdW-DF2 and RPBE are such single points on r²SCAN+rVV10's structures, and not those methods' own minima or saddles. RPBE has no dispersion term, so can put a state that dispersion binds, as it does a large adsorbed molecule, far too high.", "search": "Paths were searched with the potential PET-MAD (PET-MAD-S 1.6, learned from r²SCAN without spin), with D3(BJ) added. From 4 choices of reacting atoms it relaxed 406 poses with the bonds half made, tried to climb from 9 of them to saddles, and drove the bonds from 40 other starts, and found 39 paths, repeats included. The choices were of these sorts: with F pulled along the terrace; with F pulled off the terrace. 5 of the lowest paths were then tried in DFT. The record gives the lowest, preferring those without side reactions. Each saddle has a negative curvature in DFT, and was followed down on both sides. A lower path, or another reaction altogether, may exist. Beside those counts, a second search from 42 new starts, with another learned potential, offered DFT one further path. The path that is given came from it. A further search with the first potential set a terrace's F down all around the group, and pulled it in from 4 places where it came to rest. That gave no path, or none that looked clearly better, for DFT to follow.", "zero_point_terms": "They are harmonic, from the vibrations of 9 atoms at and around the reacting bonds, with all the others held.", "warnings": "The optimiser's points go through the program's interface for dynamics, which can warn of a trajectory's energy whenever the search jumps to an unrelated structure. A real change of electronic state at a given structure shows against its single point, and is then listed as a doubt."}, "known_errors": ["This sort of step hasn't been checked against measurements. In a related check of 14 measured bonds of H, O, Cl and I atoms to metals, r²SCAN+rVV10 overbound by a mean 12% (28% in the four with a halogen), where RPBE erred by 5%.", "In 25 such steps whose site and path were searched again, from other seeds and harder, the barrier moved by a mean 0.09 eV (16%). It fell by 0.1 to 0.2 eV in four, and rose by 0.1 to 0.5 eV in six. ", "Energies are electronic ones, extrapolated to no smearing, with no zero-point, thermal or entropy terms and no spin–orbit coupling. They hold for this slab and coverage, and the slab's size wasn't varied for this case.", "The adatom stands for one that a step edge, an ion or earlier etching has supplied, and the cost of making it isn't included. Real metals often etch through a thicker reacted layer, or as dimers and trimers, which weren't calculated."], "doubts": ["The leaving molecule has an open shell, for which semilocal DFT without spin–orbit coupling is less sure. That bears only on the energies to the gas.", "Some of these results are doubtful; see the notes after them."], "reacting_bonds": {"mechanism_searched": "The adatom binds one more F, which may also stay bound to the terrace. The path ends at the adsorbed PtF₅, if that has a minimum, and the desorption is then given only as an energy.", "bonds_to_form": ["Pt65–F70"], "bonds_free_to_break_or_stay": ["Pt60–F70"]}, "outcome": "Two saddles were found on the path. The step's largest rise is from the surface before the step to the products apart. Another ligand's bond also changes on the way, so the path isn't that of this uptake alone. At the path's end the new ligand is clear of the terrace.", "values": [{"quantity": "barrier, on a path with further reactions", "definition": "The energy of saddle 2 less that of the surface before the step. It's the path's largest rise from a minimum to a later saddle.", "eV": {"r²SCAN+rVV10": 1.11, "rev-vdW-DF2": 1.08, "RPBE": 1.23}, "agreement": "The slab's 2 methods with dispersion span 0.03 eV, or 3% of r²SCAN+rVV10's value.", "zero_point_term_to_add_eV": {"r²SCAN+rVV10": 0.0}}, {"quantity": "reverse barrier, with further reactions", "definition": "The energy of saddle 2 less that of the path's end. It's the largest such rise on the way back from the path's end, from a minimum that has the new bond, and before any clearly lower one that lacks it. It isn't that of the equation as written, since other bonds have changed too (in the path's end, Pt65–F67 parted).", "eV": {"r²SCAN+rVV10": 1.08, "rev-vdW-DF2": 1.05, "RPBE": 1.19}, "agreement": "The slab's 2 methods with dispersion span 0.03 eV, or 3% of r²SCAN+rVV10's value.", "zero_point_term_to_add_eV": {"r²SCAN+rVV10": -0.01}}, {"quantity": "largest rise", "definition": "Each method's own largest rise from one state to a later one, between the reactants and the products, among the states that it calculated. In r²SCAN+rVV10 it's from the surface before the step to the products apart.", "eV": {"r²SCAN+rVV10": 4.41, "rev-vdW-DF2": 3.48, "RPBE": 1.8}, "agreement": "The slab's 2 methods with dispersion span 0.93 eV, or 21% of r²SCAN+rVV10's value.", "zero_point_term_to_add_eV": {"r²SCAN+rVV10": 0.0}}, {"quantity": "reaction energy", "definition": "The energy of the products apart less that of the surface before the step. It's negative where the step releases energy. The surface after is the lowest of 3 relaxed forms.", "eV": {"r²SCAN+rVV10": 4.41, "rev-vdW-DF2": 3.48, "RPBE": 1.78}, "agreement": "The slab's 2 methods with dispersion agree on the sign, and span 0.93 eV, or 21% of r²SCAN+rVV10's value. RPBE, without dispersion, has the same sign as r²SCAN+rVV10.", "zero_point_term_to_add_eV": {"r²SCAN+rVV10": 0.0}}, {"quantity": "reaction energy before anything leaves, with further reactions", "definition": "The energy of the path's end less that of the surface before the step. The path's end may not be the adsorbed product's lowest form. It isn't that of the equation as written, since other bonds have changed too (in the path's end, Pt65–F67 parted).", "eV": {"r²SCAN+rVV10": 0.03, "rev-vdW-DF2": 0.02, "RPBE": 0.04}, "agreement": "The slab's 2 methods with dispersion agree on the sign, and span 0.01 eV.", "zero_point_term_to_add_eV": {"r²SCAN+rVV10": 0.0}}, {"quantity": "desorption energy of what leaves, with further reactions", "definition": "The energy of the products apart less that of the path's end. It includes the surface's relaxation afterwards, and no barrier to it was searched for. The path's end may not be the adsorbed product's lowest form. It isn't that of the equation as written, since other bonds have changed too (in the path's end, Pt65–F67 parted).", "eV": {"r²SCAN+rVV10": 4.39, "rev-vdW-DF2": 3.46, "RPBE": 1.74}, "agreement": "The slab's 2 methods with dispersion agree on the sign, and span 0.93 eV, or 21% of r²SCAN+rVV10's value. RPBE, without dispersion, has the same sign as r²SCAN+rVV10.", "zero_point_term_to_add_eV": {"r²SCAN+rVV10": 0.0}}, {"quantity": "reaction energy to the lowest adsorbed product found", "definition": "The energy of the lowest adsorbed product of a separate search, to which no path was calculated, less that of the surface before the step. In it the adatom is on 1 terrace atom, and has F at 1.92 Å (clear of the terrace), F at 1.93 Å (clear of the terrace), F at 1.97 Å (on 1 terrace atom), F at 1.98 Å (on 1 terrace atom) and F at 2.00 Å (on 1 terrace atom).", "eV": {"r²SCAN+rVV10": 0.64, "rev-vdW-DF2": 0.53, "RPBE": 0.48}, "agreement": "The slab's 2 methods with dispersion agree on the sign, and span 0.11 eV, or 17% of r²SCAN+rVV10's value. RPBE, without dispersion, has the same sign as r²SCAN+rVV10."}, {"quantity": "desorption energy from the lowest adsorbed product found", "definition": "The energy of the products apart less that of this adsorbed product. No barrier to it was searched for.", "eV": {"r²SCAN+rVV10": 3.77, "rev-vdW-DF2": 2.95, "RPBE": 1.3}, "agreement": "The slab's 2 methods with dispersion agree on the sign, and span 0.82 eV, or 22% of r²SCAN+rVV10's value. RPBE, without dispersion, has the same sign as r²SCAN+rVV10."}], "notes": ["In the surface after the step the other adsorbed F atoms are in the lowest arrangement that was relaxed for this record, so the energies to the gas include their rearranging."], "states": {"about": "All of these are r²SCAN+rVV10's, unless a key names another method. An atom's number is its place in the cell, and a bonded neighbour is any atom within about 1.3 times the sum of the covalent radii, which at a saddle can be a mere contact. Energies count from the surface before the step, with any arriving gas far away. An imaginary wavenumber is from DFT's curvature along a direction that the optimiser's model gave, so its size is a lower limit. Atoms' moments are Hirshfeld's. Where a molecule has no bound empty level, its LUMO is a state of its box. A d band's centre is taken from 10 eV below the Fermi level to 5 eV above. The dipole is the whole cell's, and is positive where its positive end is on top.", "in_order": [{"state": "the surface before the step", "is": "a minimum", "energy_eV": 0.0, "lengths_Å": {"Pt65–F70": 4.2, "Pt60–F70": 2.18}, "bonded_neighbours_Å": {"Pt60": "F70 2.18, 8 Pt at 2.63 to 2.85", "Pt65": "F66 1.93, F67 1.95, F68 1.98, F69 1.98, Pt49 2.52", "F70": "Pt64 2.14, Pt60 2.18"}, "bader_charges_e": {"Pt60": 0.21, "Pt65": 1.35, "F70": -0.56}, "work_function_eV": 7.1, "d_band_centres_from_the_fermi_level_eV": {"Pt60": -2.62, "Pt65": -2.18}, "dipole_e_Å": -0.73}, {"state": "the path's start", "is": "a minimum", "energy_eV": 0.0, "lengths_Å": {"Pt65–F70": 4.21, "Pt60–F70": 2.18}}, {"state": "saddle 1", "is": "a saddle", "energy_eV": 0.05, "lengths_Å": {"Pt65–F70": 3.82, "Pt60–F70": 2.8}, "angles_deg": {"Pt60–F70–Pt65": 128}, "imaginary_wavenumber_per_cm": 32, "bonded_neighbours_Å": {"Pt60": "8 Pt at 2.68 to 2.80", "Pt65": "F66 1.92, F67 1.97, F68 1.98, F69 1.98, Pt49 2.54", "F70": "Pt64 1.97"}, "bader_charges_e": {"Pt60": 0.09, "Pt65": 1.34, "F70": -0.54}, "work_function_eV": 7.16, "dipole_e_Å": -0.77}, {"state": "intermediate 1", "is": "a minimum", "energy_eV": 0.05, "lengths_Å": {"Pt65–F70": 3.71, "Pt60–F70": 3.0}}, {"state": "saddle 2", "is": "a saddle", "energy_eV": 1.11, "lengths_Å": {"Pt65–F70": 2.57, "Pt60–F70": 3.66}, "angles_deg": {"Pt60–F70–Pt65": 127}, "imaginary_wavenumber_per_cm": 180, "bonded_neighbours_Å": {"Pt60": "9 Pt at 2.69 to 2.92", "Pt65": "F68 1.91, F66 1.92, F69 2.01, Pt49 2.51", "F70": "Pt64 1.98"}, "bader_charges_e": {"Pt60": 0.03, "Pt65": 1.32, "F70": -0.55}, "work_function_eV": 7.05, "dipole_e_Å": -0.72, "other_bonds_since_the_reactants": "Pt52–F67 formed, and Pt65–F67 parted"}, {"state": "the path's end", "is": "a minimum", "energy_eV": 0.03, "lengths_Å": {"Pt65–F70": 1.93, "Pt60–F70": 4.81}, "bonded_neighbours_Å": {"Pt60": "8 Pt at 2.69 to 2.84", "Pt65": "F70 1.93, F66 1.93, F69 1.99, F68 1.99, Pt49 2.50", "F70": "Pt65 1.93"}, "bader_charges_e": {"Pt60": 0.04, "Pt65": 1.37, "F70": -0.57}, "work_function_eV": 7.13, "dipole_e_Å": -0.75, "other_bonds_since_the_reactants": "Pt56–F67 formed, and Pt64–F70 and Pt65–F67 parted"}, {"state": "the surface after the step", "is": "a minimum", "bonded_neighbours_Å": {"Pt60": "9 Pt at 2.73 to 2.80"}, "bader_charges_e": {"Pt60": 0.01}, "work_function_eV": 6.95, "dipole_e_Å": -0.67}, {"state": "the leaving gas", "is": "a molecule of PtF₅", "lengths_Å": {"Pt65–F70": 1.87}, "bonded_neighbours_Å": {"Pt65": "F67 1.85, F69 1.87, F68 1.87, F70 1.87, F66 1.87", "F70": "Pt65 1.87"}, "bader_charges_e": {"Pt65": 2.24, "F70": -0.47}, "moments_muB": {"molecule": 1.0, "Pt65": 0.5, "F66": 0.13, "F68": 0.13, "F69": 0.13}, "homo_lumo_gap_eV": {"r²SCAN+rVV10": 0.79}}]}, "structures": {"about": "Positions in Å of the reacting groups and the atoms that hold them, with the vacuum along +z. The minima and saddles are r²SCAN+rVV10's. The slab is periodic in its plane, so two bonded atoms may be printed a cell apart.", "the path's start": "Pt49 0.00 7.38 12.74; Pt52 1.45 5.01 12.87; Pt53 2.91 7.36 12.86; Pt54 1.40 9.71 12.85; Pt56 4.19 4.97 12.88; Pt60 -4.19 5.02 12.85; Pt64 -1.38 5.01 12.87; Pt65 0.63 7.39 15.19; F66 -1.28 7.56 15.41; F67 0.62 5.44 15.14; F68 0.80 9.36 15.02; F69 2.60 7.25 14.98; F70 -2.76 5.00 14.50", "saddle 1": "Pt49 -0.01 7.37 12.76; Pt52 1.44 5.01 12.88; Pt53 2.92 7.34 12.85; Pt54 1.41 9.72 12.86; Pt56 4.20 4.96 12.87; Pt60 -4.18 4.98 12.81; Pt64 -1.40 4.99 12.89; Pt65 0.73 7.40 15.19; F66 -1.17 7.60 15.45; F67 0.77 5.43 15.12; F68 0.87 9.37 15.02; F69 2.69 7.25 14.97; F70 -2.13 4.91 14.72", "saddle 2": "Pt49 -0.01 6.68 12.67; Pt52 1.44 4.29 12.77; Pt53 2.87 6.72 12.83; Pt54 1.39 9.05 12.75; Pt56 4.22 4.34 12.82; Pt60 -4.17 4.32 12.77; Pt64 -1.41 4.35 12.88; Pt65 0.32 6.66 15.16; F66 -1.55 7.02 15.40; F67 1.31 4.34 14.75; F68 0.61 8.55 15.15; F69 2.32 6.60 14.91; F70 -1.14 4.58 14.83", "the path's end": "Pt49 -0.02 7.27 12.72; Pt52 1.39 4.87 12.82; Pt53 2.85 7.28 12.86; Pt54 1.41 9.66 12.84; Pt56 4.25 4.90 12.89; Pt60 -4.13 4.91 12.83; Pt64 -1.41 4.93 12.91; Pt65 0.31 7.46 15.19; F66 -1.59 7.80 15.34; F67 2.92 4.69 14.48; F68 0.75 9.38 14.93; F69 2.26 7.18 14.97; F70 -0.09 5.57 15.34"}, "notes_on_the_results": {"doubts": ["The program warned of the electronic state or energy of the lowest adsorbed product (unconfirmed nonmagnetic state).", "By the path's end, Pt65–F67 parted too. The equation doesn't show that, and the energies include it.", "The program warned of the electronic state or energy of saddle 2 (unconfirmed nonmagnetic state).", "The program warned of the electronic state or energy of the surface after the step (unconfirmed nonmagnetic state)."]}, "run_times": ["search for an adatom's site with the learned potential PET-MAD and D3(BJ), 2 runs (73 atoms): 614 to 764 s each on 16 vCPUs (AMD EPYC).", "r²SCAN+rVV10 relaxation, with the learned potential PET-MAD choosing the steps, 11 runs (67 to 73 atoms): 175 to 875 s each on 16 vCPUs (AMD EPYC, Intel Xeon).", "r²SCAN+rVV10 single point, with a search for lower electronic states, 16 runs (67 to 73 atoms): 605 to 4,071 s each on 16 vCPUs (AMD EPYC, Intel Xeon).", "r²SCAN+rVV10 relaxations of a molecule in the DFT code, from several shapes and spins (6 atoms): 967 s on 8 vCPUs (AMD EPYC).", "starts for a second search with the learned potential PET-MAD and D3(BJ), 2 runs (73 atoms): 318 to 562 s each on 8 vCPUs (AMD EPYC, Intel Xeon).", "searches for saddles and their ends with a learned potential, and not DFT, 2 runs (73 atoms): 135 to 137 s each on one shared H100.", "single points on a second search's paths with the learned potential PET-MAD and D3(BJ), 2 runs (73 atoms): 45 to 84 s each on 4 vCPUs (AMD EPYC, Intel Xeon).", "search for the step's paths with the learned potential PET-MAD and D3(BJ), 2 runs (73 atoms): 2,283 to 2,699 s each on 16 vCPUs (AMD EPYC).", "r²SCAN+rVV10 search for saddles and their ends in the DFT code, with the learned potential PET-MAD choosing the steps (73 atoms): 3,801 s on 16 vCPUs (AMD EPYC).", "relaxations with the learned potential PET-MAD and D3(BJ) (67 atoms): 218 s on 8 vCPUs (AMD EPYC).", "r²SCAN+rVV10 relaxation of a molecule in the DFT code, with the learned potential PET-MAD choosing the steps, 4 runs (6 atoms): 41 to 490 s each on 8 vCPUs (AMD EPYC, Intel Xeon).", "r²SCAN+rVV10 single point of a molecule in the DFT code, with a search for lower electronic states, 3 runs (6 atoms): 31 to 60 s each on 8 vCPUs (AMD EPYC, Intel Xeon).", "rev-vdW-DF2 single point of a molecule in the DFT code, with a search for lower electronic states (6 atoms): 32 s on 8 vCPUs (AMD EPYC).", "RPBE single point of a molecule in the DFT code, with a search for lower electronic states (6 atoms): 13 s on 8 vCPUs (AMD EPYC).", "rev-vdW-DF2 single point, with a search for lower electronic states, 2 runs (73 atoms): 447 to 891 s each on 16 vCPUs (AMD EPYC, Intel Xeon).", "RPBE single point, with a search for lower electronic states, 2 runs (73 atoms): 670 to 844 s each on 16 vCPUs (Intel Xeon).", "rev-vdW-DF2 single points on 4 structures in the DFT code, with a search for lower electronic states (73 atoms): 1,505 s on 16 vCPUs (AMD EPYC).", "RPBE single points on 4 structures in the DFT code, with a search for lower electronic states (73 atoms): 1,273 s on 16 vCPUs (AMD EPYC).", "r²SCAN+rVV10 force constants by finite differences in the DFT code, 5 runs (67 to 73 atoms): 893 to 7,371 s each on 16 vCPUs (AMD EPYC, Intel Xeon).", "r²SCAN+rVV10 force constants by finite differences in the DFT code (6 atoms): 245 s on 8 vCPUs (AMD EPYC).", "search for paths from an adatom's other sides with the learned potential PET-MAD and D3(BJ) (73 atoms): 368 s on 16 vCPUs (Intel Xeon)."]}